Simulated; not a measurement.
{"formula": "LaYAg2Sn2", "space_group": "P3m1", "property": "orbital make-up of the electronic states", "method": {"name": "r²SCAN, with Löwdin's projections of the states", "program": "our DFT code", "known_error": "In our tests on 61 crystals, our DFT code and VASP agreed within 0.05 eV on a centre and 1 point on a share nine times in ten, but another choice of orbitals often changes a share by 10 to 60% of itself, and typically moves a centre by 0.1 eV, or by 0.3 for an early metal's d and 0.7 for a metal's p."}, "notes": ["Our DFT code projects the states on free atoms' orbitals, made orthogonal by Löwdin's method, and our own script averages over energy, so counts and shares are approximate.", "A shell's centre is the mean energy of the middle 80% of its filled states, over all its element's atoms, and its marks are the means around their 10% and 90% points. Its count includes its share of the bonds, so a formally empty shell has one too.", "Energies are from the Fermi level, and states are counted down to −12 eV, or −17 for La 5d, Y 4d, Sn 5s and Sn 5p. A shell may have gaps between its marks, so its centre is a mean and needn't be a level. Weight in a distant band can pull a mark far out, and the centre too.", "Densities of states are of both spins, and are converged to about 5%, except beside narrow peaks and in dips. Those at the Fermi level are averaged over about 0.1 eV, so beside a steep edge they take in its tail.", "The rest of the states lies in shells that aren't named, such as most elements' outer s, or in no orbital, as between the atoms. Most metals' empty p shells aren't projected on, so their neighbours' counts and shares take in part of that weight.", "The d shells of La and Y are wide enough to take in part of the neighbours' states, so their weight in the filled states and at the Fermi level can be too high.", "The f shell of La is empty in the free atom, so its count is mixed in from other states, and its weight in the filled states and at the Fermi level depends much on the projection.", "These states are calculated without spin–orbit coupling, which would split Sn 5p."], "values": {"filled_shells": {"La 5d": {"electrons_per_atom": 2.2, "centre_eV": -2.38, "lower_mark_eV": -6.7, "upper_mark_eV": -0.8}, "La 4f": {"electrons_per_atom": 0.1, "centre_eV": -1.85, "lower_mark_eV": -5.4, "upper_mark_eV": -0.6}, "Y 4d": {"electrons_per_atom": 2.0, "centre_eV": -2.54, "lower_mark_eV": -6.9, "upper_mark_eV": -0.8}, "Ag 4d": {"electrons_per_atom": 9.7, "centre_eV": -5.43, "lower_mark_eV": -5.8, "upper_mark_eV": -4.7}, "Sn 5s": {"electrons_per_atom": 1.4, "centre_eV": -7.81, "lower_mark_eV": -8.7, "upper_mark_eV": -3.9}, "Sn 5p": {"electrons_per_atom": 3.2, "centre_eV": -2.37, "lower_mark_eV": -5.3, "upper_mark_eV": -1.0}}, "states_at_the_fermi_level_per_eV_per_atom": 0.12, "mean_states_per_eV_per_atom_in_ranges_from_the_fermi_level": {"−1.5 to 0 eV": 0.51, "−0.3 to 0 eV": 0.069, "0 to 0.3 eV": 0.3, "0 to 1.5 eV": 0.66}, "shares_at_the_fermi_level_percent": {"Y 4d": 32, "La 5d": 31, "Sn 5p": 19, "Ag 4d": 6, "La 4f": 3, "Sn 5s": 1, "the rest": 9}, "states_at_the_fermi_level_per_eV_per_atom_of_its_element": {"La 5d": 0.23, "La 4f": 0.019, "Y 4d": 0.23, "Ag 4d": 0.022, "Sn 5s": 0.003, "Sn 5p": 0.067}}, "structure": {"cell": {"a": 4.753, "c": 7.761}, "sites": [["La", "1a", 0, 0, 0], ["Y", "1a", 0, 0, 0.4971], ["Ag", "1b", "1/3", "2/3", 0.3199], ["Ag", "1c", "2/3", "1/3", 0.7715], ["Sn", "1b", "1/3", "2/3", 0.7092], ["Sn", "1c", "2/3", "1/3", 0.229]], "relaxed_in": "r²SCAN", "starting_structure": "a calculated one from the Open Quantum Materials Database"}, "ground_state": {"method": "r²SCAN", "program": "our DFT code", "energy_above_hull_meV_per_atom": 1, "magnetic_order": "none"}, "notes_on_the_results": {"notes": ["Within 1.5 eV of the Fermi level the density of states, per eV and atom and averaged over about 0.1 eV, is highest (1.43) at the upper end of that range. Within 1.5 eV of the Fermi level it is lowest (0.060) at −0.15 eV."]}, "run_times": {"this_property": ["Our DFT code, r²SCAN single point with density of states (6 atoms, 405 k-points, 2,304-point k-mesh for the density of states): 21 s on 16 vCPUs (AMD EPYC)."]}}